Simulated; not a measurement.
{"formula": "BaMgF4", "space_group": "Cmcm", "property": "Seebeck coefficient against doping and temperature", "of": {"carriers": "electrons"}, "method": {"name": "Boltzmann equation at a constant relaxation time, on r²SCAN's bands with spin–orbit coupling", "program": "The DFT code and BoltzTraP2 26.3.1", "known_error": "In our only tests with gaps over 1 eV in r²SCAN, on three oxides and TiCoSb, whose gaps reach 2.2 eV, it fell short of all 14 measured coefficients, typically by a third."}, "notes": ["BoltzTraP2 interpolated the bands from 113 k-points that symmetry leaves distinct, and misses further points near the edges by about 3 meV.", "Each mass is that of one parabolic band with as many electrons and the same conductivity or Seebeck coefficient.", "The values without an axis are for grains of all orientations side by side.", "While one sign of carrier conducts, the coefficient depends on how the relaxation time changes with energy, and not on its length. The second set of values has scattering in proportion to the density of states, which in doped crystals missed measurements by more, nearly always falling short, and sometimes had the wrong sign.", "The highest power factor is sought among the dopings of 10¹⁷ to 10²¹ per cm³ that give the coefficient the carriers' own sign, and leave the Fermi level within 0.5 eV of the gap.", "Doping only moves the Fermi level in the static crystal's bands, which is crude at 10²¹ per cm³. Phonon drag and polarons are left out, and whether the crystal can be so doped or so heated isn't calculated.", "The remaining notes are on the crystal's structure and ground state.", "A real form can lie above another if it is made at high pressure or temperature. DFT can also misrank two forms, as r²SCAN puts rutile above anatase, and hcp Co above bcc.", "The gap of a halide in r²SCAN is typically 25 to 35% too narrow, by our tests."], "caution": "Some of these results are doubtful; see the notes after them.", "values": {"net_doping_per_cm3": [1e+18, 1e+19, 1e+20, 1e+21], "seebeck_coefficient_microvolt_per_K": {"300 K": [-408, -216, -70, null], "600 K": [-498, -302, -127, null], "900 K": [-551, -354, -169, null]}, "seebeck_coefficient_with_scattering_by_density_of_states_microvolt_per_K": {"300 K": [-358, -173, -45, null], "600 K": [-449, -255, -89, null], "900 K": [-500, -304, -124, null]}, "seebeck_coefficient_by_axis_microvolt_per_K": {"a": {"300 K": [-407, -216, -70, null], "600 K": [-497, -302, -126, null], "900 K": [-551, -354, -169, null]}, "b": {"300 K": [-408, -217, -71, null], "600 K": [-498, -303, -128, null], "900 K": [-552, -355, -170, null]}, "c": {"300 K": [-407, -216, -70, null], "600 K": [-497, -301, -126, null], "900 K": [-550, -353, -169, null]}}, "conductivity_over_relaxation_time_1e18_per_ohm_m_s": {"300 K": [0.054, 0.54, 5.2, null], "600 K": [0.053, 0.52, 5.1, null], "900 K": [0.051, 0.51, 4.9, null]}, "conductivity_over_relaxation_time_by_axis_1e18_per_ohm_m_s": {"a": {"300 K": [0.052, 0.52, 5.0, null], "600 K": [0.051, 0.5, 4.9, null], "900 K": [0.049, 0.49, 4.7, null]}, "b": {"300 K": [0.058, 0.58, 5.6, null], "600 K": [0.057, 0.57, 5.5, null], "900 K": [0.055, 0.55, 5.4, null]}, "c": {"300 K": [0.052, 0.51, 4.9, null], "600 K": [0.05, 0.5, 4.8, null], "900 K": [0.048, 0.48, 4.6, null]}}, "fermi_level_above_the_conduction_band_bottom_eV": {"300 K": [-0.06, 0.01, 0.15, null], "600 K": [-0.17, -0.04, 0.13, null], "900 K": [-0.3, -0.12, 0.1, null]}, "conductivity_mass_in_electron_masses": {"300 K": [0.52, 0.52, 0.54, null], "600 K": [0.54, 0.54, 0.56, null], "900 K": [0.55, 0.56, 0.57, null]}, "seebeck_mass_in_electron_masses": {"300 K": [0.51, 0.51, 0.52, null], "600 K": [0.52, 0.52, 0.52, null], "900 K": [0.52, 0.52, 0.53, null]}, "highest_power_factor_over_relaxation_time_1e10_W_per_m_K2_s": {"300 K": 3.0, "600 K": 8.2, "900 K": 15}, "doping_at_that_power_factor_per_cm3": {"300 K": 3e+19, "600 K": 9e+19, "900 K": 2e+20}, "seebeck_coefficient_at_that_power_factor_microvolt_per_K": {"300 K": -130, "600 K": -134, "900 K": -138}, "gap_of_these_bands_eV": 8.13}, "structure": {"cell": {"a": 4.153, "b": 14.263, "c": 5.751}, "sites": [["Ba", "4c", 0, 0.3563, 0.25], ["Mg", "4c", 0, 0.0914, 0.25], ["F", "4a", 0, 0, 0], ["F", "4c", 0, 0.5843, 0.25], ["F", "8f", 0, 0.1869, 0.0114]], "relaxed_in": "r²SCAN", "starting_structure": "a calculated one from the Materials Project"}, "ground_state": {"method": "r²SCAN", "program": "dft", "energy_above_hull_meV_per_atom": 12, "magnetic_order": "none"}, "notes_on_the_results": {"notes": ["The bands have a gap of 8.13 eV, against a gap of 8.16 eV without spin–orbit coupling.", "Within 0.3 eV of their bottom, the conduction bands have minima at Γ (one valley).", "A null Seebeck coefficient at one doping is where the Fermi level would lie over 0.5 eV beyond the gap, which wasn't calculated.", "The remaining notes are on the crystal's structure and ground state.", "Another structure of this formula, a measured one (COD 2104451) in space group Cmc2_1, lies 8 meV per atom below the crystal."]}, "run_times": {"this_property": ["r²SCAN+SOC single point with band energies, 3 runs (12 atoms, 48 k-points): from 9 s (bands at 27 k-points) to 14 s (bands at 64 k-points) on 16 vCPUs (AMD EPYC), summing to 35 s.", "BoltzTraP2, band interpolation and Boltzmann transport (12 atoms, 17 bands, 113 irreducible k-points): 7 s on 4 vCPUs (AMD EPYC).", "BoltzTraP2, band interpolation and search for valleys (12 atoms, 17 bands, 113 irreducible k-points): 3 s on 4 vCPUs (AMD EPYC).", "Together these used 10 vCPU-minutes."]}}